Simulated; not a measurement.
{"formula": "Ag5ScF8", "space_group": "C2", "property": "point defect", "of": {"defect": "F vacancy", "site": ["F", "4c", 0.0999, 0.1983, 0.8356]}, "method": {"name": "r²SCAN supercell at one k-point, searched from several starting structures in PBEsol, corrected for its size, and set against HSE06's band edges", "program": "VASP 6.6.1, with our DFT code for the band edges and the permittivity, and pydefect 0.10.1 for the correction", "known_error": "Seven anion vacancies' levels were 0.6 eV from measured ones on average; formation energies were 0.5 eV off for Schottky and Frenkel pairs, nearly all in halides, and a like calculation of neutral oxygen vacancies was 0.8 eV off."}, "notes": ["The remaining notes are on the crystal's structure and ground state.", "r²SCAN puts Cu's and Ag's filled d levels too high, so such a compound's gap is typically 1 to 2 eV too narrow, and can close."], "caution": "Some of these results are doubtful; see the notes after them.", "structure": {"cell": {"a": 9.285, "b": 7.385, "c": 7.308, "beta": 125.32}, "sites": [["Ag", "2a", 0, 0, 0], ["Ag", "4c", 0.1649, 0.2396, 0.5366], ["Ag", "4c", 0.1527, 0.4824, 0.9844], ["Sc", "2b", 0, 0.7411, 0.5], ["F", "4c", 0.0013, 0.7457, 0.2223], ["F", "4c", 0.0999, 0.1983, 0.8356], ["F", "4c", 0.1863, 0.5468, 0.6514], ["F", "4c", 0.1976, 0.9225, 0.6272]], "relaxed_in": "r²SCAN", "starting_structure": "a calculated one from the Alexandria database"}, "values": {"stable_charges": null, "transition_levels": null, "formation_energy_with_fermi_level_at_valence_band_top_eV": null, "formation_energy_with_fermi_level_in_mid_gap_eV": null}, "ground_state": {"method": "r²SCAN", "program": "our DFT code", "energy_above_hull_meV_per_atom": 29, "magnetic_order": "none"}, "notes_on_the_results": {"notes": ["Charges from +1 to −1 were calculated, in a supercell of 70 atoms whose images lie 10.4 Å apart. There, at one mean-value k-point, away from Γ, VASP relaxed seven defect structures with PBEsol, and then, with r²SCAN, the best at each charge that the defect held. A relaxation stops, often at its first step in the second functional, once it is predicted to gain under 4 meV more in the first or 8 meV in the second, and that gain is counted. One that runs out of steps may have up to 50 meV left. The size correction (after Kumagai and Oba) uses a static permittivity taken as 7.7 to 13.3 by axis. In our DFT code's perturbation theory with r²SCAN a polar vibration is too near zero in frequency to fix the permittivity, and that vibration is taken as real and very soft. Of three sites it is on the one that is lowest at a charge of +1, by 0.65 and 0.84 eV in PBEsol. Its other charges were started only there, and on another site its levels may differ. Of the four sites that F has, only three were calculated.", "The band edges are HSE06's, by our DFT code, 2.8 eV apart. Aligned by the mean electrostatic potential, HSE06's valence-band top lies 1.00 eV below r²SCAN's, and its conduction-band bottom 0.51 eV above r²SCAN's, whose gap is 1.29 eV with the supercell's settings. Unless it is said below, a deep level stays put while those edges move, so its depth changes by that edge's shift.", "The defect's levels aren't settled, since at a charge of 0 and −1 the whole cell rearranged. Started from the same rearrangement, the perfect supercell gains nothing that matters in PBEsol, so the rearrangement is the defect's own, and reaches too far for this cell.", "The study goes on without counting those runs of the defect, so none of the numbers below is settled. That leaves no calculated state at a charge of 0 and −1, though one there may be stable. It may lie far lower, so any formation energy below may be far too high, and any charge beyond those that were calculated is a guess. As the Fermi level rises through the gap, the defect's charge goes from +1 to 0. (+1/0) isn't settled: at a charge of 0, a state that holds its electron may be missing. It isn't known whether the defect can turn negative.", "At a charge of +1, its 5 nearest Ag (at first 2.28 to 2.60 Å away) move by up to 0.6 Å outwards.", "Formation energy, not settled: 0.72 eV with the Fermi level in mid-gap (−0.68 eV at the valence-band top and 2.04 eV or less at the conduction-band bottom), under the conditions of growth that favour the defect most, with a chemical potential, counted from the element at 0 K, of −2.01 eV for F, in equilibrium with solid AgF from our own calculations and solid Ag₅F₄ from our own calculations. Under the conditions that favour it least, it costs 0.28 eV more. Where the energy is below zero, the defect would form until it had moved the Fermi level. These energies put the crystal 29 meV per atom above its competing phases of other formulas, which is within the functional's error, so it is taken as level with them, which narrows the chemical potentials' range or fixes them.", "At a charge of 0 and −1 at least one starting structure didn't settle, or rearranged the whole cell, and is left out.", "These further numbers aren't settled. A state at a charge of −1 isn't counted, since the whole cell rearranged. If it is counted, then by r²SCAN's own states, at +1 and −1, (+1/−1) lies 1.15 eV below the conduction-band bottom. With a calculated band mass of 0.53 free-electron masses, a hydrogen-like model would bind the electron at a charge of 0 by roughly 0.076 eV.", "The remaining notes are on the crystal's structure and ground state.", "Another structure of this formula, one built by analogy with a form of TlAg₅F₈, in space group I-4, lies 13 meV per atom below the crystal."]}, "run_times": {"this_property": ["Our DFT code, r²SCAN single point (14 atoms, 45 k-points): 23 s on 4 vCPUs (Intel Xeon).", "Our DFT code, HSE06 single point with band energies (14 atoms, 72 k-points, bands at 1 k-point): 92 s on 16 vCPUs (Intel Xeon).", "Our DFT code, r²SCAN single point with band energies (14 atoms, 80 k-points, bands at 4 k-points): 24 s on 4 vCPUs (Intel Xeon).", "Our DFT code, r²SCAN DFPT Γ-point phonons, permittivity and Born charges with their ground state (14 atoms, 120 k-points, further k-points of its own for the field's response): 1.7 min on 16 vCPUs (AMD EPYC).", "pydefect, finite-size charge corrections, 7 runs: 2 to 4 s each on 4 vCPUs (AMD EPYC), summing to 19 s.", "Its runs, timed or not, include those on the perfect crystal, and any on an element, but not those behind its hull of competing phases."]}}